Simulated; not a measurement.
{"formula": "Ba3FeO5", "space_group": "Pnma", "property": "relaxed structure and formation energy", "method": {"name": "r²SCAN", "program": "dft", "known_error": "On oxides and halides in our tests, it missed measured formation enthalpies by 0.07 eV per atom and volumes by 1% on average. Its competing phases and elements may have used any of our builds. Put on one zero, their energies agreed within 0.13 meV per atom in nine of ten, but about one magnetic run in fifty ended in another state."}, "notes": ["In our tests the cohesive energies of 22 transition metals missed by 0.4 eV per atom on average, and a compound carries its elements' errors in proportion.", "A label such as Ba1 counts that element's sites, in the structure's order.", "The formation energy is relative to bcc Ba, ferromagnetic bcc Fe and O₂ molecules.", "A real form can lie above another if it is made at high pressure or temperature. DFT can also misrank two forms, as r²SCAN puts rutile above anatase, and hcp Co above bcc.", "r²SCAN can choose the wrong magnetic order, or give one to a crystal that really has none."], "caution": "Some of these results are doubtful; see the notes after them.", "values": {"formation_energy_eV_per_atom": -2.51, "energy_above_hull_meV_per_atom": 14, "cohesive_energy_eV_per_atom": 5.29, "band_gap_eV": 0.66, "gap_is_direct": false, "least_direct_gap_eV": 0.69, "density_g_per_cm3": 5.77, "volume_Å3_per_atom": 17.51, "magnetic_order": "antiferromagnetic", "kind_of_order_is_decided_in_this_method": true, "net_moment_μB_per_formula_unit": 0.0, "dimensions_of_bonding": 3, "is_polar": false, "nearest_neighbours_Å": {"Fe–O": 1.76, "Ba–O": 2.57}, "neighbours": {"Ba1": "8 O at 2.57 to 3.09 Å [BaO₈ triangular dodecahedron]", "Ba2": "9 O at 2.70 to 3.06 Å", "Fe": "4 O (2 at 1.76, 1 at 1.77 and 1 at 1.81 Å) [FeO₄, with angles of 101, 103, 116 and 134°]", "O1, O2 and O4": "1 Fe at 1.76 to 1.81 Å and 5 Ba at 2.66 to 3.09 Å", "O3": "6 Ba at 2.57 to 3.08 Å"}, "shortest_distances_of_other_pairs_Å": {"Ba–Fe": 3.18, "Ba–Ba": 3.73}, "lowest_mixture_of_other_formulas": [{"formula": "Ba2FeO4", "space_group": "Cmce", "share_of_atoms": 0.778, "formation_energy_eV_per_atom": -2.455, "structure_is_from": "our own calculations"}, {"formula": "BaO", "space_group": "Fm-3m", "share_of_atoms": 0.222, "formation_energy_eV_per_atom": -2.759, "structure_is_from": "the Materials Project"}], "energy_above_that_mixture_meV_per_atom": 13}, "structure": {"cell": {"a": 10.427, "b": 8.329, "c": 7.258}, "sites": [["Ba", "4c", 0.0273, 0.25, 0.1233], ["Ba", "8d", 0.1824, 0.0262, 0.5759], ["Fe", "4c", 0.4072, 0.25, 0.8011], ["O", "4c", 0.0033, 0.25, 0.4984], ["O", "4c", 0.2351, 0.25, 0.838], ["O", "4c", 0.2824, 0.25, 0.3362], ["O", "8d", 0.0645, 0.5552, 0.2147]], "relaxed_in": "r²SCAN", "before_relaxation": {"source": "a measured one from the Crystallography Open Database", "space_group": "Pnma", "cell": {"a": 10.301, "b": 8.151, "c": 7.611}, "sites": [["Ba", "4c", 0.0234, 0.25, 0.081], ["Ba", "8d", 0.1716, 0.0137, 0.6204], ["Fe", "4c", 0.404, 0.25, 0.8185], ["O", "4c", 0.0022, 0.25, 0.4764], ["O", "4c", 0.2309, 0.25, 0.879], ["O", "4c", 0.2637, 0.25, 0.3484], ["O", "8d", 0.0627, 0.5619, 0.1941]]}}, "measured": ["Measured at an unlisted temperature: a = 10.301 Å, b = 8.151 Å and c = 7.611 Å (Inorganic Chemistry, 2002; COD 4318034). The relaxed volume is 1.4% smaller. In the measured cell, the relaxed fractional coordinates put the farthest atom 0.37 Å from its measured place. One Ba atom's nearest neighbours in the measured crystal include O at 2.63 Å, and in the relaxed one those two lie 3.00 Å apart, while another O has come from 3.02 to 2.73 Å."], "notes_on_the_results": {"notes": ["DFT reaches this structure both by itself and after a learned potential has taken the relaxation's first steps. No distortion of lower symmetry was looked for, except any that an order of spins or orbitals brings, so the crystal may be unstable against one.", "The hull is built from a list of measured and predicted phases of these elements, in the same method. Most of those were relaxed by a learned potential and then loosely by DFT, which in a few left the potential's cell as it was. Where a further search of such a phase's structure and magnetic order ended lower and lowers the hull, that result counts.", "Through its 8 O, Ba1 shares faces with 6 Ba, edges with 6 Ba and 1 Fe, and corners with 4 Ba and 4 Fe. Through its 9 O, Ba2 shares faces with 8 Ba and 1 Fe, edges with 2 Ba and 2 Fe, and corners with 9 Ba. Through its 4 O, Fe shares faces with 2 Ba, edges with 5 Ba, and corners with 4 Ba.", "The crystal lies 14 meV per atom above another structure of this formula, one from our own calculations in space group I422. That structure has a formation energy of −2.524 eV per atom and 17.4 Å³ per atom, and is listed with 18 atoms in its primitive cell. On its own mesh of k-points, that structure's gap is 1.0 eV in r²SCAN (a full calculation may find another magnetic order, and a gap that differs by about 1 eV).", "The Ba₂FeO₄ in the mixture lies 13 meV per atom below a measured form, which is in space group P2_1/c (COD 4318033).", "The relaxed crystal is itself among the listed phases, one from the Materials Project, and the Materials Project or the COD lists a sample in its space group.", "The band gap is indirect, from the zone-boundary point k = (0, 0, 0.5) to Γ. The least direct gap lies at Γ. Here k is in the reciprocal axes of the conventional cell.", "Without a U, the gap in r²SCAN of a compound with moments on an open d shell can be several times too narrow."]}, "run_times": {"relaxation_and_ground_state": ["The learned potential PET-OMat, first guess at the structure, which DFT may not use (36 atoms): 12 s on 4 vCPUs (AMD EPYC).", "r²SCAN single point, 7 runs: from 32 s (36 atoms, 36 k-points, light settings) to 5.0 min (36 atoms, 96 k-points, spin-polarised) on 4 vCPUs, summing to 11 min.", "r²SCAN single point, 19 runs (spin-polarised): from 17 s (36 atoms, 36 k-points, light settings) to 61 s (36 atoms, 72 k-points) on 16 vCPUs, summing to 11 min.", "r²SCAN relaxation (36 atoms, 72 k-points, spin-polarised, 7 steps): 86 s on 16 vCPUs (Intel Xeon).", "r²SCAN relaxation (36 atoms, 24 k-points, spin-polarised, 9 steps): 2.3 min on 4 vCPUs (Intel Xeon 6975P-C).", "r²SCAN single point with band energies, 2 runs (36 atoms, 72 k-points, spin-polarised): 43 s (bands at 8 k-points) and 2.1 min (bands at 72 k-points) on 16 vCPUs (AMD EPYC).", "Together these used 4.8 vCPU-hours."]}}